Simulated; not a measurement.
{"formula": "BaMnAgAs2", "space_group": "I-4m2", "property": "band gap", "method": {"name": "HSE06, without phonons or spin–orbit coupling", "program": "dft", "known_error": "In our tests HSE06 closed several narrow gaps, of up to 0.3 eV, and an optical one of 0.75 eV. A zero can also be false where the real crystal has a lower symmetry."}, "notes": ["The run keeps the crystal's symmetry, so it could miss a gap that needs orbitals or charges to order.", "The remaining notes are on the crystal's structure and ground state.", "r²SCAN can give a metal moments that are too large, or that the real one lacks, and can choose the wrong order."], "structure": {"cell": {"a": 4.28, "c": 13.004}, "sites": [["Ba", "2a", 0, 0, 0], ["Mn", "2c", 0, 0.5, 0.25], ["Ag", "2d", 0, 0.5, 0.75], ["As", "4e", 0, 0, 0.3655]], "relaxed_in": "r²SCAN", "starting_structure": "a calculated one from the Open Quantum Materials Database"}, "values": {"band_gap_eV": 0.0}, "ground_state": {"method": "r²SCAN", "program": "dft", "energy_above_hull_meV_per_atom": 60, "band_gap_eV": 0.0, "magnetic_order": "ferromagnetic"}, "notes_on_the_results": {"notes": ["It isn't counted as a half-metal in HSE06: the minority spin has a gap of 0.99 eV, but the Fermi level lies at or beyond its lower edge."]}, "run_times": {"this_property": ["HSE06 single point with band energies (5 atoms, 147 k-points, bands at 7 k-points, spin-polarised): 48 s on 16 vCPUs (AMD EPYC).", "HSE06 single point (5 atoms, 147 k-points, spin-polarised): 27 s on 16 vCPUs (AMD EPYC).", "Together these used 20 vCPU-minutes."]}}